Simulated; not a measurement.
{"formula": "Bi25GaO39", "space_group": "P1", "property": "point defect", "of": {"defect": "Ni on Ga's site"}, "method": {"name": "r²SCAN supercell at one k-point, searched from several starting structures in PBEsol, relaxed in VASP, given its energies by single points in our DFT code, corrected for its size, and set against HSE06's band edges", "program": "VASP 6.6.1 for the supercells' structures, with our DFT code for their energies, our DFT code for the band edges and the permittivity, and pydefect 0.10.1 for the correction", "known_error": "Twenty-nine levels of Ti to Cu, nearly all in tetrahedral semiconductors, were 0.2 eV from measured ones on average, but both in gaps of over 3.5 eV were 0.8 too high; formation energies were 0.5 eV off for Schottky and Frenkel pairs, nearly all in halides, and a like calculation of neutral oxygen vacancies was 0.8 eV off. All those tests but the oxygen vacancies' had VASP's energies for the supercells, and not our DFT code's. The cells weren't relaxed again in our DFT code, which would usually change the energies only slightly. A capture's relaxation and emission peak are more sensitive to that."}, "notes": ["Charges from +3 to −3 were calculated, in a supercell of 130 atoms whose images lie 10.2 Å apart. There, at one mean-value k-point, away from Γ, VASP relaxed 38 defect structures with PBEsol, and then, with r²SCAN, the best at each charge that the defect held. A relaxation stops, often at its first step in the second functional, once it is predicted to gain under 4 meV more in the first or 8 meV in the second, and that gain is counted. One that runs out of steps may have up to 50 meV left. The size correction (after Kumagai and Oba) uses a static permittivity of 38 to 48 by axis.", "But for a few atoms, the crystal's cell is nearly 2 copies of a smaller one. The smaller cell's bands and phonon branches are folded into this one's zone, so a gap may be direct, or a state or mode lie at Γ, only by that folding.", "The remaining notes are on the crystal's structure and ground state.", "With spin–orbit coupling a gap in r²SCAN is usually too narrow, so it needn't be nearer the real one than the gap without."], "caution": "The crystal's structure or ground state is in some doubt; see the notes after the results.", "structure": {"cell": {"a": 8.879, "b": 8.917, "c": 14.404, "alpha": 90.49, "beta": 90.35, "gamma": 109.78}, "sites": [["Bi", "1a", 0, 0, 0], ["Bi", "1a", -0.0093, 0.3274, 0.5182], ["Bi", "1a", 0.0312, 0.6745, 0.6737], ["Bi", "1a", 0.094, 0.6238, 0.9245], ["Bi", "1a", 0.1637, 0.8296, 0.1884], ["Bi", "1a", 0.2048, 0.1954, 0.3286], ["Bi", "1a", 0.2458, 0.0747, 0.5759], ["Bi", "1a", 0.2575, 0.734, 0.435], ["Bi", "1a", 0.2844, 0.4213, 0.7579], ["Bi", "1a", 0.3459, 0.0473, 0.8391], ["Bi", "1a", 0.3502, 0.3806, 0.0089], ["Bi", "1a", 0.4443, 0.594, 0.237], ["Bi", "1a", 0.4908, 0.8289, 0.6709], ["Bi", "1a", 0.4948, 0.4823, 0.5016], ["Bi", "1a", 0.5032, 0.8379, 0.0175], ["Bi", "1a", 0.5411, 0.1866, 0.167], ["Bi", "1a", 0.593, 0.1214, 0.4161], ["Bi", "1a", 0.6543, 0.3284, 0.6891], ["Bi", "1a", 0.7102, 0.6765, 0.8521], ["Bi", "1a", 0.7547, 0.257, 0.9379], ["Bi", "1a", 0.7982, 0.9295, 0.247], ["Bi", "1a", 0.8206, 0.867, 0.5095], ["Bi", "1a", 0.8438, 0.5477, 0.3373], ["Bi", "1a", 0.9154, 0.0828, 0.7451], ["Bi", "1a", 0.9961, 0.3606, 0.1574], ["Ga", "1a", 0.7668, 0.6047, 0.0902], ["O", "1a", 0.0086, 0.1058, 0.2107], ["O", "1a", 0.0166, 0.6088, 0.4567], ["O", "1a", 0.09, 0.3192, 0.0326], ["O", "1a", 0.1558, 1.0021, 0.7067], ["O", "1a", 0.1846, 0.6669, 0.7815], ["O", "1a", 0.1971, 0.1494, 0.9042], ["O", "1a", 0.211, 0.6635, 0.2725], ["O", "1a", 0.2583, 0.7239, 0.5929], ["O", "1a", 0.2652, 0.8326, 0.9738], ["O", "1a", 0.274, 0.3154, 0.5927], ["O", "1a", 0.2945, 0.357, 0.2209], ["O", "1a", 0.3094, 0.035, 0.2794], ["O", "1a", 0.3195, 0.5284, 0.4202], ["O", "1a", 0.3334, 0.5278, 0.9015], ["O", "1a", 0.3853, 0.6059, 0.0924], ["O", "1a", 0.4484, 0.2858, 0.4044], ["O", "1a", 0.4572, 0.2952, 0.7886], ["O", "1a", 0.4773, 0.9274, 0.148], ["O", "1a", 0.4813, 0.0995, 0.604], ["O", "1a", 0.4893, 0.5909, 0.7082], ["O", "1a", 0.52, 0.1123, 0.9623], ["O", "1a", 0.5749, 0.8025, 0.537], ["O", "1a", 0.652, 0.5077, 0.1947], ["O", "1a", 0.6656, 0.5053, 0.9823], ["O", "1a", 0.6897, 0.6434, 0.404], ["O", "1a", 0.688, 0.1842, 0.2799], ["O", "1a", 0.7022, 0.1613, 0.7723], ["O", "1a", 0.7578, 0.3299, 0.4711], ["O", "1a", 0.7689, 0.2241, 0.0926], ["O", "1a", 0.7829, 0.819, 0.0941], ["O", "1a", 0.7695, 0.8501, 0.7222], ["O", "1a", 0.8127, 0.5292, 0.7844], ["O", "1a", 0.8247, 0.0418, 0.919], ["O", "1a", 0.8202, 0.0214, 0.4028], ["O", "1a", 0.8837, 0.0989, 0.5922], ["O", "1a", 0.9582, 0.7959, 0.2854], ["O", "1a", 0.9575, 0.7942, 0.9038], ["O", "1a", 0.9662, 0.4203, 0.6475], ["O", "1a", 0.972, 0.5912, 0.0987]], "relaxed_in": "r²SCAN", "starting_structure": "a calculated one from the Materials Project"}, "values": {"host_band_gap_eV": 3.42, "stable_charges": [3, 2, 1, 0, -1, -3], "transition_levels": [{"charges": "+3/+2", "above_valence_band_eV": 0.26, "below_conduction_band_eV": 3.17}, {"charges": "+2/+1", "above_valence_band_eV": 0.74, "below_conduction_band_eV": 2.69}, {"charges": "+1/0", "above_valence_band_eV": 0.87, "below_conduction_band_eV": 2.55}, {"charges": "0/-1", "above_valence_band_eV": 1.99, "below_conduction_band_eV": 1.44}, {"charges": "-1/-3", "above_valence_band_eV": 3.23, "below_conduction_band_eV": 0.19}], "formation_energy_with_fermi_level_at_valence_band_top_eV": {"+3": -0.93, "+2": -0.67, "+1": 0.07, "0": 0.94, "-1": 2.93, "-2": 6.34, "-3": 9.39}, "formation_energy_with_fermi_level_in_mid_gap_eV": 0.94, "growth_for_these_energies": {"favours_the_defect": "most", "chemical_potentials_from_elements_at_0_K_eV": {"Ni": -1.36, "Ga": -3.65}, "in_equilibrium_with": ["O₂ gas at 1000 K and 1 bar", "solid Bi₂O₃ from the Materials Project", "solid Bi₂Ga₄O₉ from the Materials Project", "solid NiGa₂O₄ from OQMD"]}, "unpaired_electrons": {"+3": 0, "+2": 5, "+1": null, "0": 3, "-1": 2, "-3": 0}, "capture_of_a_carrier": {"charge_before": -1, "captures": "hole", "zero_phonon_line_eV": 1.99, "relaxation_energy_eV": null, "mean_phonon_energy_meV": null, "huang_rhys_factor": null, "classical_barrier_to_nonradiative_capture_eV": null, "emission_peak_if_radiative_eV": null, "emission_width_at_300_K_eV": null}}, "ground_state": {"method": "r²SCAN", "program": "our DFT code", "energy_above_hull_meV_per_atom": 3, "magnetic_order": "none"}, "notes_on_the_results": {"notes": ["Aligned by the mean electrostatic potential, HSE06's valence-band top lies 0.49 eV below r²SCAN's, and its conduction-band bottom 0.19 eV above r²SCAN's, whose gap is 2.74 eV with the supercell's settings. These values leave out spin–orbit coupling, which narrows the ground state's gap by 0.26 eV. Unless it is said below, a deep level stays put while those edges move, so its depth changes by that edge's shift.", "The formation energies and levels are from single points in our DFT code with r²SCAN, at the same k-point, on the structures that VASP relaxed: the perfect cell's and the defect's at charges of +3, +2, +1, 0, −1, −2 and −3, and also as the trapped hole distorts it. The elements' energies are our DFT code's too, as the chemical potentials are. The structures, the spins, the orbitals that decide which states count and the relaxation that follows a capture are VASP's. So are r²SCAN's own gap and band edges above, and the energy by which the perfect crystal traps a carrier, which therefore compares only roughly with the energies here.", "The level (−1/−3) takes more than one electron at once (negative U), and there the charge −2 lies 0.18 eV higher.", "At a charge of −1, with two unpaired electrons and 86% of the atoms' spin on one Ni, it has 4 O at 1.97 Å, where Ga had 4 O at 1.86 Å. At a charge of 0, with three unpaired electrons and 68% of the atoms' spin on one Ni, it has 4 O at 1.83 to 1.88 Å, where Ga had 4 O at 1.86 Å. At a charge of +1, with four unpaired electrons and 54% of the atoms' spin on one Ni, it has 4 O at 1.79 to 1.83 Å, where Ga had 4 O at 1.86 Å. At a charge of −3, it has 2 O at 1.86 Å, where Ga had 4 O at 1.86 Å (of which 2 O are now 2.87 to 3.04 Å away), and lies 1.0 Å off the site. At a charge of +2, with five unpaired electrons and 45% of the atoms' spin on one Ni, it has 4 O at 1.76 to 1.79 Å, where Ga had 4 O at 1.86 Å.", "These energies put the crystal 3 meV per atom above its competing phases of other formulas, which is within the functional's error, so it is taken as level with them, which narrows the chemical potentials' range or fixes them.", "At a charge of −1 the defect can capture a hole from the valence-band top, which frees 1.99 eV. The energy that the atoms then give to phonons is too sensitive to the small forces that were left on the initial structure, so it isn't given, and nor is what follows from it. Any error in HSE06's gap passes into these energies. Transitions within Ni's own d or f shells weren't calculated. The hole is taken from its band's edge, though by this method it first traps itself in this crystal, by 0.43 eV, which would lower the zero-phonon line by as much.", "Where Ni has a partly filled d or f shell, its levels are less sure, since r²SCAN misplaces such a shell. The spin isn't settled, since with two unpaired electrons the charge of +1 lies only about 0.12 eV higher than with four. That near the valence-band top, and at so high a charge, (+3/+2) may not lie in the gap at all, given the error of the correction for the cell's size. That near the conduction-band bottom, and at so high a charge, (−1/−3) may not lie in the gap at all, given the error of the correction for the cell's size.", "O₂ is taken as no richer than at 1000 K and 1 bar, and all else is at 0 K. With the Fermi level less than 0.33 eV above the valence-band top, or less than 0.50 eV below the conduction-band bottom, its energy is below zero, so it would form until it had pushed the Fermi level back.", "The level (+3/+2) lies inside r²SCAN's own valence band, and would leave the gap if it moved with that edge to HSE06's. By this method, the last hole at a charge of +3 is bound hardly more deeply, if at all, than one that traps itself in the perfect crystal, which gains 0.43 eV with its self-interaction avoided. So it may belong or pass to the host, and that charge may not be stable. The charge +1 is stable by only 0.07 eV, which is within this method's error, so it may not be stable at all. Its structure at a charge of +3 isn't described here, and may differ by bonds that are broken or made. Only the nearest neighbours are listed, so longer bonds may be left out. In such a compound of Bi, HSE06's gap may be too wide as well as too narrow, and the levels' depths err with it. The edges' error also passes into the formation energies of charged states, and of those with a shallow or localised carrier.", "The remaining notes are on the crystal's structure and ground state.", "The ground state's band edges weren't searched for again with spin–orbit coupling, so its gap with that may be too wide.", "Without spin–orbit coupling, a wide gap in r²SCAN of an oxide of Bi is typically within about 10% of the measured edge of absorption."]}, "run_times": {"this_property": ["Our DFT code, r²SCAN single point (65 atoms, 12 k-points): 31 s on 16 vCPUs (AMD EPYC).", "Our DFT code, HSE06 single point with band energies (65 atoms, 6 k-points, bands at 1 k-point): 9.2 min on 32 vCPUs (AMD EPYC).", "Our DFT code, r²SCAN single point with band energies (65 atoms, 18 k-points, bands at 4 k-points): 32 s on 16 vCPUs (AMD EPYC).", "Our DFT code, r²SCAN DFPT Γ-point phonons, permittivity and Born charges with their ground state (65 atoms, 18 k-points, further k-points of its own for the field's response): 2.3 h on 16 vCPUs (AMD EPYC).", "pydefect, finite-size charge corrections, 51 runs: 2 to 7 s each on 4 vCPUs, summing to 2.8 min.", "Our DFT code, r²SCAN single point, 9 runs (130 atoms, 1 k-point): from 61 s to 6.0 min (spin-polarised, charged cell) on 4 vCPUs (Intel Xeon), summing to 29 min.", "Our DFT code, r²SCAN single point with band energies (65 atoms, 18 k-points, bands at 12 k-points): 7.5 min on 4 vCPUs (Intel Xeon).", "Its runs, timed or not, include those on the perfect crystal, and any on an element, but not those behind its hull of competing phases."]}}